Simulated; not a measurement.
{"formula": "Ru2CrSb", "space_group": "Fm-3m", "property": "magnetic ground state among collinear orders", "method": {"name": "r²SCAN", "program": "dft", "known_error": "On metals of V to Ni other than oxides and halides in our tests, it told rightly whether a magnet has a net moment or is an antiferromagnet in 82 of 96, made strong magnets' net moments 14% too large on average, and gave moments to 13 of 22 that have no magnetic order. Its competing phases and elements may have used any of our builds. Put on one zero, their energies agreed within 0.13 meV per atom in nine of ten, but about one magnetic run in fifty ended in another state."}, "notes": ["The moments are spins alone, and a site's is that within a sphere whose radius is about 0.4 of its atom's shortest bond.", "The values with spin–orbit coupling rest on a further run, with no atom moved and the spins started along c. All the others leave it out.", "r²SCAN puts the magnetic metals Cr, Fe and Co too low in energy beside many of their compounds, so one that has been made can seem unstable, most of all where that element is among its competing phases.", "Plain r²SCAN's moments in the antiferromagnetic metals that we tested were about right where the measured ones are large, but 1 to 2 μB too high where those are about 2 μB or less. Plain r²SCAN also gives moments, small or large, to many metals that have no magnetic order."], "caution": "Some of these results are doubtful; see the notes after them.", "structure": {"cell": {"a": 6.208}, "sites": [["Ru", "8c", 0.25, 0.25, 0.25], ["Cr", "4a", 0, 0, 0], ["Sb", "4b", 0.5, 0.5, 0.5]], "relaxed_in": "r²SCAN", "starting_structure": "a calculated one from the Alexandria database"}, "values": {"magnetic_order": "antiferromagnetic", "kind_of_order_is_decided_in_this_method": true, "net_moment_μB_per_formula_unit": 0.0, "site_moments_μB": {"Ru": [0.16, -0.16], "Cr": [3.03, -3.03]}, "with_spin_orbit": {"sizes_of_spin_moments_μB": {"Ru": 0.17, "Cr": 3.03}}, "without_it_on_the_same_k_points": {"sizes_of_spin_moments_μB": {"Ru": 0.17, "Cr": 3.03}}, "list_of_orders": [{"order": "the ground state's order (spins opposed in half of the Cr–Cr pairs at 4.39 Å and all at 6.20 Å)", "energy_meV_per_magnetic_atom": -37}, {"order": "parallel spins", "energy_meV_per_magnetic_atom": 0}, {"order": "spins opposed in 2/3 of the Cr–Cr pairs at 4.39 Å and none at 6.20 Å", "energy_meV_per_magnetic_atom": 8.6}, {"order": "spins opposed in 2/3 of the Cr–Cr pairs at 4.39 Å and 1/3 at 6.20 Å", "energy_meV_per_magnetic_atom": 40}]}, "ground_state": {"method": "r²SCAN", "program": "dft", "energy_above_hull_meV_per_atom": 4}, "notes_on_the_results": {"notes": ["By their coarse meshes of k-points, the list's energies can be several meV off.", "Spins are opposed in half of the Cr–Cr pairs at 4.39 Å and in all at 6.21 Å. The spins form alternating (111) layers, 3.6 Å apart.", "This is the lowest state found from five collinear starts. The list's distances and energies, per Cr, are from rougher runs with fewer k-points, on the structure relaxed from parallel spins. With the two compared states relaxed and with the full k-points, this state lies 47 meV per Cr below parallel spins. The list leaves out the state without moments, which lies at +1831.", "In its magnetic order, a distortion strains the crystal by up to 0.2% and shifts atoms by up to 0.03 Å, which is averaged out in the structure that is given."]}}